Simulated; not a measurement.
{"formula": "C20H20CoN6O10", "space_group": "P-1", "property": "Bader charges", "method": {"name": "r²SCAN+rVV10, with Bader's analysis of the density", "program": "our DFT code", "known_error": "In our tests on over 100 crystals, our DFT code's and VASP's mean charges of an element differed by 0.01 e in the median, and by about 0.3 e at most, in perchlorates, where our DFT code's match a calculation with all the electrons."}, "notes": ["Sites are numbered by element in the order of the structure's list, and are given only where an element's atoms differ by 0.05 e or more.", "A Bader charge is not an oxidation state: in a salt it's usually smaller, and in an alloy it also counts how the atoms share the space.", "Our own script averages the atoms' charges, and gives any maximum of the density on a bond between two like atoms of a non-metal or metalloid to those atoms.", "The remaining notes are on the crystal's structure and ground state.", "Without a U, the gap in r²SCAN+rVV10 of a compound with moments on an open d shell can be several times too narrow.", "r²SCAN+rVV10 can choose the wrong magnetic order, or give one to a crystal that really has none."], "caution": "The crystal's structure or ground state is in some doubt; see the notes after the results.", "values": {"mean_charges_e": {"Co": 1.42, "C": 0.38, "O": -0.96, "N": -0.77, "H": 0.26}, "charges_of_unlike_sites_e": {"C1": 1.09, "C2": 1.72, "C3": -0.01, "C4": 0.38, "C5": 0.4, "C6": -0.02, "C7": 0.02, "C8": 0.0, "C9": 0.2, "C10": -0.01, "O1": -1.27, "O2": -0.49, "O3": -1.27, "O4": -1.26, "O5": -0.5, "N1": -1.34, "N2": -1.32, "N3": 0.36, "H1": 0.51, "H2": 0.08, "H3": 0.14, "H4": 0.14, "H5": 0.64, "H6": 0.13, "H7": 0.13, "H8": 0.12, "H9": 0.63, "H10": 0.09}, "mean_basin_volumes_Å3": {"Co": 9.3, "C": 9.9, "O": 16.0, "N": 11.6, "H": 4.5}}, "structure": {"cell": {"a": 5.573, "b": 7.725, "c": 12.499, "alpha": 78.4, "beta": 89.89, "gamma": 88.98}, "sites": [["Co", "1a", 0, 0, 0], ["C", "2i", 0.0594, 0.6195, 0.1254], ["C", "2i", 0.1756, 0.9978, 0.2297], ["C", "2i", 0.2167, 0.894, 0.43], ["C", "2i", 0.2853, 0.5083, 0.8882], ["C", "2i", 0.2986, 0.3365, 0.9426], ["C", "2i", 0.312, 0.8958, 0.3265], ["C", "2i", 0.3344, 0.8085, 0.5236], ["C", "2i", 0.3527, 0.2838, 0.591], ["C", "2i", 0.4491, 0.2769, 0.4891], ["C", "2i", 0.4743, 0.1967, 0.6836], ["O", "2i", 0.0055, 0.9137, 0.7508], ["O", "2i", 0.133, 0.4457, 0.4029], ["O", "2i", 0.248, 0.9864, 0.135], ["O", "2i", 0.2894, 0.9121, 0.9157], ["O", "2i", 0.389, 0.3372, 0.3024], ["N", "2i", 0.0579, 0.5333, 0.846], ["N", "2i", 0.0816, 0.2578, 0.9339], ["N", "2i", 0.3148, 0.3597, 0.3914], ["H", "2i", 0.0099, 0.3509, 0.1979], ["H", "2i", 0.0473, 0.9623, 0.434], ["H", "2i", 0.2422, 0.6368, 0.1484], ["H", "2i", 0.1856, 0.3549, 0.5965], ["H", "2i", 0.2058, 0.9051, 0.8465], ["H", "2i", 0.2637, 0.8093, 0.6043], ["H", "2i", 0.4132, 0.6126, 0.8763], ["H", "2i", 0.4475, 0.2648, 0.9866], ["H", "2i", 0.4416, 0.9725, 0.897], ["H", "2i", 0.402, 0.2012, 0.7635]], "relaxed_in": "r²SCAN+rVV10", "starting_structure": "a measured one from the Crystallography Open Database"}, "ground_state": {"method": "r²SCAN+rVV10", "program": "our DFT code", "energy_above_hull_meV_per_atom": 295, "magnetic_order": "ferromagnetic", "kind_of_order_is_decided_in_this_method": false}, "notes_on_the_results": {"notes": ["The remaining notes are on the crystal's structure and ground state.", "Its volume ends 6% smaller than in the measured structure from which it began. The calculation leaves out thermal and zero-point expansion.", "The magnetic order is undecided, since the lowest states are too close to rank with confidence."]}, "run_times": {"this_property": ["Our DFT code, r²SCAN+rVV10 single point with Bader charges (57 atoms, 96 k-points, spin-polarised): 6.7 min on 32 vCPUs (AMD EPYC)."]}}